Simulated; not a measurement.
{"formula": "Li2CeP2", "space_group": "P-3m1", "property": "relaxed structure and formation energy", "method": {"name": "r²SCAN", "program": "dft", "known_error": "On compounds other than oxides and halides in our tests, it missed measured formation enthalpies by 0.06 eV per atom and volumes by 1.6% on average."}, "notes": ["A learned potential took the relaxation's first steps, and DFT finished it. No distortion of lower symmetry was looked for, except any that an order of spins or orbitals brings, so the crystal may be unstable against one.", "The hull is built from a list of measured and predicted phases of these elements, in the same method. Most of those were relaxed by a learned potential and then loosely by DFT, which in a few left the potential's cell as it was.", "The formation energy is relative to bcc Li, fcc Ce and black P (measured enthalpies usually start from red P or else from white P, which lies higher).", "Our list of phases has no other structure of this formula, so none was compared.", "r²SCAN leaves the 4f electron of trivalent Ce at the Fermi level, which can make an insulator a metal. A partly filled 4f shell has several states in r²SCAN, and a calculation can end in one that is up to 0.1 eV per atom above the lowest."], "caution": "Some of these results are doubtful; see the notes after them.", "values": {"formation_energy_eV_per_atom": -1.147, "energy_above_hull_meV_per_atom": 10, "cohesive_energy_eV_per_atom": 3.93, "band_gap_eV": 0.92, "gap_is_direct": false, "least_direct_gap_eV": 0.95, "density_g_per_cm3": 3.61, "volume_Å3_per_atom": 19.87, "magnetic_order": "none", "dimensions_of_bonding": 3, "is_polar": false, "nearest_neighbours_Å": {"Li–P": 2.59, "Ce–P": 2.85}, "neighbours": {"Li": "4 P (3 at 2.59 and 1 at 2.60 Å) [LiP₄ tetrahedron]", "Ce": "6 P at 2.85 Å [CeP₆ octahedron, angles 86 to 94°]", "P": "4 Li (3 at 2.59 and 1 at 2.60 Å) and 3 Ce at 2.85 Å"}, "shortest_distances_of_other_pairs_Å": {"Li–Li": 2.89, "Li–Ce": 3.48}, "lowest_mixture_of_other_formulas": [{"formula": "Li3CeP2", "space_group": "P-3m1", "share_of_atoms": 0.72, "formation_energy_eV_per_atom": -1.135, "structure_is_by_analogy": true}, {"formula": "CeP", "space_group": "Fm-3m", "share_of_atoms": 0.16, "formation_energy_eV_per_atom": -1.767, "structure_is_from": "the Materials Project"}, {"formula": "LiP2", "space_group": "P2_1/c", "share_of_atoms": 0.12, "formation_energy_eV_per_atom": -0.474, "structure_is_by_analogy": true}], "energy_above_that_mixture_meV_per_atom": 10}, "measured": ["Measured: density 3.41 g/cm³ (anti-Ce2O2S (La2O3) type).", "Measured: density 3.45 g/cm³ (hexagonal, X-ray density, X-ray diffraction)."], "structure": {"cell": {"a": 4.152, "c": 6.656}, "sites": [["Li", "2d", "1/3", "2/3", 0.3787], ["Ce", "1a", 0, 0, 0], ["P", "2d", "1/3", "2/3", 0.7687]], "relaxed_in": "r²SCAN", "before_relaxation": {"source": "a calculated one from the Materials Project", "space_group": "P-3m1", "cell": {"a": 4.154, "c": 6.644}, "sites": [["Li", "2d", "1/3", "2/3", 0.3785], ["Ce", "1a", 0, 0, 0], ["P", "2d", "1/3", "2/3", 0.7688]]}}, "notes_on_the_results": {"notes": ["Through its 4 P, Li shares edges with 3 Li and 3 Ce, and corners with 6 Li (Li–P–Li 107°) and 6 Ce. Through its 6 P, Ce shares edges with 6 Li and 6 Ce, and corners with 12 Li.", "The relaxed crystal is itself among the listed phases, one from the Materials Project, and the Materials Project or the COD lists a sample in its space group.", "No moments survive from a start with parallel spins.", "The band gap is indirect, from Γ to A. The least direct gap lies at Γ.", "At its size, the gap in r²SCAN is typically 20 to 40% too narrow, by our tests, and can be under half the real one.", "Its Ce comes out tetravalent, with no moment, which is doubtful in a compound without N, O, F or Cl: in our tests Ce was trivalent in all 30 such compounds that had a gap and a measured structure, though most of their formulas ask for that. So the real crystal, if it exists, may have moments on Ce, and then a narrower gap or none, whatever the method's usual error."]}, "run_times": {"relaxation_and_ground_state": ["r²SCAN single point, 3 runs (5 atoms): from 10 s (450 k-points) to 14 s (144 k-points, spin-polarised) on 4 vCPUs (AMD EPYC), summing to 37 s.", "r²SCAN relaxation (5 atoms, 240 k-points, 5 steps): 19 s on 4 vCPUs (AMD EPYC).", "r²SCAN single point with band energies, 2 runs (5 atoms, 288 k-points): 10 s (bands at 29 k-points) and 13 s (bands at 173 k-points) on 4 vCPUs (AMD EPYC).", "Together these used 5.3 vCPU-minutes."]}}